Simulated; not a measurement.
{"film": "amorphous In–Zn oxide (In:Zn = 5:1)", "defect": "an added H₂ molecule", "series": "H₂ molecules in amorphous In–Zn oxide (In:Zn = 5:1), from site to site", "method": "Plane-wave PAW DFT in our DFT code, at the one k-point (¼, ¼, ¼) and at the film's own fixed lattice. r²SCAN found the structures, with the middle of a smooth cutoff at 330 eV in the searches and then at 540 eV. HSE06, DD-PBE0 and HISS are single points at those structures, at 510 eV. DD-PBE0 has 1/ε∞ = 0.244 of exact exchange, by the film's calculated ε∞, and HISS is a double range-separated hybrid. An even number of electrons was relaxed without spin, and then tested for a lower magnetic state in r²SCAN, but in the hybrids only at saddles with a narrow gap. \"HSE06, relaxed\" is no single point, but has each structure converged again in HSE06. At each charge DFT relaxed starting structures about the site, and for a full shell that stayed there a learned potential proposed more. The lowest form at the site was taken, which needn't be the lowest in the cell. Where hops were searched, it then settled, step by step, into any lower minimum that it reaches with its electrons kept, either over less than 0.2 eV or, if that minimum is no hop away, by a way no higher than its lowest hop. Values are for the settled form unless they say otherwise. Only intact H₂ was searched, and a split pair may lie lower. Its turning is treated as a harmonic vibration, which is crude in a wide void. A formation energy has the Fermi level at the conduction edge, counts O from ½O₂ and H from ½H₂ at rest, and has Kumagai and Oba's correction for a charge's images. A level (q/q′) is the Fermi level at which those charges tie. Levels are counted from the same method's conduction edge in the perfect cell, with its atoms at rest, so a negative one is in the gap and a positive one in the band. That edge is at Γ, from a 2×2×2 mesh. Electrons that spread over more than a quarter of the atoms are the band's, and give no value. Atoms' shares and charges, lengths and harmonic wavenumbers are r²SCAN's. A free energy adds the ideal gas and three modes for each atom that comes or goes, and no other change in the film's vibrations or edges. To see whether the glass itself had relaxed, each full shell's form was undone, with any missing O put back in the best of up to 25 holes. A form one hop away wasn't, and may include such a gain. It's the end of one of the lowest few hops, and others may end lower. In, Ga and Zn count as bonded to O within 2.65, 2.35 and 2.5 Å, and to H within 2.45, 2.2 and 2.25. A bond to O is broken or made if it passes that by 0.15 Å on both sides. Coordinates are in Å from the O, the vacant site, the H or the middle of two H.", "film's_making": "The film is modelled by 7 cubic, periodic and stoichiometric cells of 174 atoms, with no surface and no hydrogen of their own. A learned potential cooled each from a melt, at 30 K/ps from 1,900 to 700 K, at no pressure. Most compositions were cooled more slowly, but those like this one then tend to crystallise. 1 more of this film's cells was dropped for beginning to crystallise. r²SCAN relaxed the cells to zero pressure, though a cube keeps a shear stress of about 1 GPa, and aged them: it put a vacancy (neutral, and +2) or a proton at each O, or a hydride beside each metal atom, relaxed, undid that and relaxed again, and kept any form that was over 0.04 eV lower with no O–O or metal–metal bond. A wider search can still find lower ones. A sputtered or ALD film isn't made so, and its structure may differ.", "known_errors": "At 34 sites r²SCAN's search was repeated with twice the effort and another seed. Of their 60 forms, 49 kept their energy within 0.05 eV. Seven came out lower, by up to 0.4 eV (about 30% of r²SCAN's gap), and four higher, by up to 0.75. Forms in five compositions were relaxed again in cells eight times as large, in r²SCAN at the lower cutoff and with no new search. Some bare vacancies then gave their electrons to the band, and fell by 0.4 to 1.5 eV (30% of r²SCAN's gap or more), so the small cell can hold forms that a film wouldn't. They were all three neutral ones whose filled level lay within 0.3 eV of the conduction edge, three of 13 from there to 0.7, and seven of nine at +1 within 0.6, but none of 13 deeper forms. With electrons kept at the defect, 39 levels moved by 0.05 eV (root mean square; 4% of that gap), and 81 formation energies by 0.06, but 20 others, in which more than five atoms move over 0.5 Å, by 0.18 (15%). At the same structures, 16 r²SCAN levels differed in VASP by 0.04 eV, and 40 formation energies by 0.07 (root mean squares; 3 and 5% of the gap). From each method's conduction edge, 29 levels lay on average 0.57 eV higher in r²SCAN than in the RPA with G₀W₀'s edge, and 0.40 higher in HSE06 (19 and 14% of G₀W₀'s gap). DD-PBE0's and HISS's differed from the RPA's by 2 and 5% of it (root mean squares), though their gaps are 17% wider.", "lab_check": "We found no measured energy of H₂ in such a film, so that is unchecked. In crystalline ZnO, r²SCAN's harmonic H–H stretch was 1.4% under the one that measured lines imply.", "cell": {"atoms": "In60 Zn12 O102", "side_Å": 13.24, "film's_density_g/cm³": 6.63}, "site": "cell 6, site 87, an O that was chosen beside its cell's widest void", "cell's_gap_eV": {"r²SCAN": 1.03, "HSE06": 2.03, "DD-PBE0": 2.66, "HISS": 2.93, "HSE06, relaxed": 2.12}, "charges": [{"charge": "0", "starting_structures": "33, of which 2 went to another place or bonding", "hydrogen_is": "H₂", "hydrogen": [{"nearest_O_Å": 2.24, "other_H_Å": 0.752, "Bader_charge_e": -0.01}, {"nearest_O_Å": 2.193, "other_H_Å": 0.752, "Bader_charge_e": -0.02}], "from_the_chosen_site_Å": 2.59, "film's_change": {"furthest_move": "O by 0.13 Å"}, "atoms_within_3.5_Å_xyz": "H -0.05 -0.02 -0.37; H 0.05 0.02 0.37; O 1.34 0.11 2.15; In -2.27 1.16 0.18; O 0.17 -0.12 -2.60; O -0.82 -2.55 -0.24; Zn 2.68 0.41 0.70; O -1.18 2.23 -1.34; O -0.98 2.40 1.30; O 2.19 1.79 -0.75; In 0.55 2.88 -0.13; O -2.59 -0.22 -1.41; O -2.71 -0.36 1.64; In 2.19 0.27 -2.31; In -1.60 -1.88 -2.08; O 3.08 -0.81 -0.75; In 1.17 -2.00 2.38", "H's_wavenumbers_cm⁻¹": [4209, 702, 568, 475, 441, 342], "formation_energy_eV": {"r²SCAN": 0.15, "HSE06": 0.25, "DD-PBE0": 0.24, "HISS": 0.16, "HSE06, relaxed": 0.26}, "to_add_for_a_free_energy_eV": {"for its H, against 0.05 bar of H₂": {"100 °C": 0.63, "250 °C": 0.85, "400 °C": 1.06}}}], "note_on_the_runs": "A run of rough relaxations has up to four, with the time of all and the steps of the longest.", "run_times": ["rough r²SCAN relaxations of a search, in our DFT code, 10 runs (174 to 176 atoms): 41 to 360 s each on 8 vCPUs (AMD EPYC, Intel Xeon).", "relaxations with a learned potential, and not DFT (176 atoms): 4 s on one shared H100.", "rough r²SCAN relaxations of a search, in our DFT code (174 atoms): 122 s on 4 vCPUs (Intel Xeon).", "r²SCAN relaxation and single point, in our DFT code, 2 runs (174 to 176 atoms): 182 to 300 s each on 8 vCPUs (AMD EPYC, Intel Xeon).", "single points in HSE06, DD-PBE0, HISS, with the search for lower states, in our DFT code, 2 runs (174 to 176 atoms): 47 to 55 s each on one H100.", "HSE06 relaxation and single point, in our DFT code, 2 runs (174 to 176 atoms): 23 to 31 s each on one H100.", "r²SCAN force constants by finite differences, in our DFT code (176 atoms): 622 s on 8 vCPUs (Intel Xeon).", "the molecule H₂ in each method, in our DFT code (2 atoms): 63 s on one H200.", "single points in r²SCAN, HSE06, DD-PBE0, HISS, with the search for lower states, in our DFT code (174 atoms): 137 s on one H100.", "single points in HSE06, with the search for lower states, in our DFT code (174 atoms): 40 s on one H100."]}